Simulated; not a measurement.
{"material": "amorphous SiO₂/largely crystalline HfO₂ with an oxide layer of 50% Ge and 50% Lu", "family": "dipole layers between amorphous silica and largely crystalline hafnia", "design": {"dopant": "Ge", "codopant": "Lu", "share": 50}, "added_cations_1e14_per_cm2": {"Ge": 3.63, "Lu": 3.63}, "method": "Learned potentials made this structure. NEP89 quenched the two films, and PET-MAD relaxed them, and then, with every mass set to 25 u, melted the middle of the stack at 5000 K, held it at 3200 K for 4.5 ps, cooled it to 1400 K in 9 ps and then to 100 K, and relaxed it. r²SCAN at 500 eV (PAW, Γ point, dipole correction) then relaxed it for up to 12 steps, towards 0.12 eV/Å. Atoms tagged 0 stayed where the potentials put them, and those tagged 2 moved as one body. The undoped stacks' and crystalline oxides' values were calculated beforehand in the DFT code, with the same PAW files. A threshold shift is the vacuum step of a blank, which is the same stack with a layer of HfO₂, less this stack's.", "check_against_measurements": "This method missed its check: for six elements, differences between mean shifts were 0.32 V off, where 0.25 was allowed and predicting no change gives 0.44. That supports a large change's direction, and not its size. The other quantities are unchecked. No measured shift was compared for Ge. No measured shift was compared for Lu.", "limits": "There is no silicon channel, gate metal or fixed charge, and the layer was put at the interface by hand. The potentials have no explicit long-range electrostatics. PET-MAD's energies favour large dipoles more than r²SCAN's do, so it probably exaggerates differences between layers. The slab's free faces can set its gap. The melt's height is fixed by an assumed volume for each oxide, which the added thickness mostly repeats.", "note": "This is one small glass. Its step scatters from glass to glass by 0.6 to 1.2 V, depending on the layer, so only the mean of many is a prediction. A state's shares are as the DFT code divides it among the atoms, and another division would give other shares.", "zero_of_the_shifts": "The blank only adds HfO₂ to HfO₂, which should shift nothing, yet its vacuum step lies 0.26 ± 0.05 V from that of the stack with no layer, for an unknown cause. So the zero of these shifts is unsure by about that much, and those from the blank were mostly more negative than the measured ones. This layer's mean shift is negative from the blank and positive from the stack with no layer, so the calculation doesn't show which way it moves a threshold.", "threshold_shift_of_all_cells_V": {"mean": -0.124, "standard_error": 0.075, "cells": 124, "mean_from_the_stack_with_no_layer": 0.142}, "r2SCAN": {"vacuum_step_hafnia_less_silica_eV": -1.496, "slab_gap_eV": 3.649, "highest_filled_state_shares": {"O": 0.92, "Si": 0.02, "Hf": 0.01, "Ge": 0.0, "Lu": 0.04}, "lowest_empty_state_shares": {"O": 0.42, "Si": 0.0, "Hf": 0.57, "Ge": 0.0, "Lu": 0.0}, "threshold_shift_V": -0.053, "largest_force_left_eV_per_angstrom": 0.134, "dopants": {"Ge": {"effective_coordination_number": 4.41, "oxygen_bond_angstrom": 1.801, "share_of_its_oxygens_on_Si": 0.29, "share_of_its_oxygens_on_Hf": 0.43}, "Lu": {"effective_coordination_number": 5.21, "oxygen_bond_angstrom": 2.201, "share_of_its_oxygens_on_Si": 0.37, "share_of_its_oxygens_on_Hf": 0.68}}, "Si_O_Si_bridges": 40, "oxygens_on_one_Si": 16, "O_O_bonds": 0}, "structure_from_the_learned_potentials": {"cell_angstrom": [10.5, 10.5, 29.0], "elements": "O O Si O O O O O O O Si O O O Si Si O O Si Si O O Si Si O O Si O Si Si O Si Si Si Si Si O Si Si O Si O Si O O O O O Si O O O O O O Si O O O O O O O Si O O Si O O O O O Hf O O Hf O O O O O Hf Hf Hf O Hf O O O O Hf O O O Hf O O Hf Hf O O O O O O O Hf O O O Hf Hf Hf O O O O O O O O Hf O O O Hf Hf Hf O Hf O Hf O O Hf O O O O Hf Hf Hf O O O Ge Ge Lu Lu O O O O O O Lu O Ge O O O O O O Ge Lu", "tags": "0101110100101101000010010111110001110000000001010000111101111101111110002112122122111122222122111122112112122111211221212211211212222112112212211111111111111111111111", "positions_angstrom": [[8.918, 8.432, 8.327], [3.142, 10.225, 12.462], [9.775, 1.052, 7.094], [7.961, 10.258, 10.029], [9.811, 8.433, 10.684], [5.71, 0.88, 11.14], [4.837, 8.443, 7.925], [0.056, 9.108, 13.125], [6.283, 1.078, 8.541], [0.777, 1.049, 6.506], [6.634, 7.919, 12.119], [5.702, 6.305, 5.497], [1.094, 0.17, 10.837], [4.866, 6.645, 9.915], [7.134, 6.383, 6.369], [2.397, 9.684, 11.126], [3.78, 4.45, 5.242], [2.109, 9.531, 5.381], [1.842, 8.138, 6.223], [5.511, 2.351, 7.895], [7.255, 8.299, 15.988], [2.535, 3.349, 7.196], [4.111, 5.93, 5.893], [8.914, 3.367, 10.344], [6.579, 3.515, 7.673], [1.767, 8.204, 11.402], [0.551, 1.324, 9.844], [3.538, 5.525, 11.895], [0.231, 8.068, 11.942], [8.479, 8.739, 9.864], [4.159, 5.885, 7.516], [8.142, 3.76, 7.395], [2.794, 3.078, 8.765], [6.726, 4.724, 16.636], [2.588, 4.259, 11.531], [10.19, 4.999, 12.568], [8.94, 2.442, 6.794], [2.239, 0.499, 6.079], [9.228, 8.556, 6.737], [8.087, 7.658, 5.967], [5.133, 6.892, 8.36], [8.111, 5.044, 6.37], [3.501, 2.99, 5.931], [4.367, 2.756, 8.964], [4.866, 2.257, 6.421], [10.306, 2.544, 10.601], [2.849, 6.98, 5.574], [5.656, 4.277, 10.958], [3.508, 9.333, 8.255], [3.264, 0.193, 7.361], [6.653, 6.576, 7.911], [2.259, 8.384, 7.792], [7.296, 7.902, 10.622], [1.152, 4.394, 12.243], [3.183, 2.932, 12.294], [5.659, 10.414, 18.515], [0.204, 7.961, 6.279], [2.444, 4.187, 9.903], [7.697, 2.318, 10.568], [5.987, 6.455, 12.329], [5.393, 8.937, 12.298], [5.997, 3.336, 17.086], [8.663, 4.085, 8.906], [6.886, 0.947, 10.075], [3.372, 9.655, 9.826], [9.019, 4.464, 11.548], [5.038, 5.709, 11.238], [1.885, 1.816, 9.121], [9.824, 4.386, 14.026], [9.102, 10.183, 6.484], [2.8, 1.732, 5.149], [9.939, 0.973, 8.713], [10.299, 8.013, 23.425], [4.922, 10.471, 20.027], [9.992, 3.184, 17.46], [6.799, 2.765, 23.427], [1.618, 5.221, 20.183], [1.552, 4.058, 23.799], [3.299, 1.29, 22.038], [5.035, 4.674, 20.154], [10.297, 9.264, 21.841], [3.299, 2.764, 23.425], [3.532, 4.829, 16.152], [3.393, 9.063, 19.699], [10.206, 0.463, 18.482], [10.261, 4.186, 19.438], [8.549, 1.619, 23.851], [3.299, 6.541, 22.039], [6.8, 6.54, 22.039], [8.548, 9.308, 23.799], [8.549, 5.428, 22.326], [1.188, 2.796, 19.676], [10.3, 6.542, 22.035], [1.548, 1.617, 23.849], [3.011, 10.275, 16.065], [7.794, 1.593, 16.074], [8.687, 0.363, 13.682], [1.768, 1.286, 18.469], [3.299, 8.014, 23.426], [5.049, 1.618, 23.851], [9.752, 6.772, 15.923], [10.342, 6.592, 12.483], [10.298, 1.291, 22.039], [8.299, 2.922, 19.372], [7.205, 0.359, 18.651], [5.05, 6.868, 23.851], [2.158, 6.411, 18.5], [6.798, 9.263, 21.843], [10.298, 4.015, 21.845], [8.642, 5.336, 20.236], [8.613, 1.599, 17.882], [10.405, 9.272, 19.637], [6.8, 8.013, 23.426], [1.362, 9.84, 15.23], [3.524, 1.957, 19.096], [5.045, 4.059, 23.8], [8.546, 4.06, 23.801], [8.102, 4.41, 15.845], [6.799, 1.291, 22.039], [4.172, 3.277, 15.099], [8.551, 6.867, 23.851], [5.049, 0.178, 22.326], [4.139, 8.825, 14.977], [2.2, 1.601, 16.518], [3.299, 4.014, 21.841], [5.663, 1.875, 15.576], [6.971, 4.405, 19.662], [1.548, 0.178, 22.324], [3.082, 4.544, 18.024], [5.049, 5.428, 22.327], [5.048, 9.308, 23.799], [8.548, 0.179, 22.326], [6.799, 4.013, 21.843], [2.636, 9.884, 17.984], [3.226, 3.693, 19.832], [1.547, 9.308, 23.797], [6.158, 10.412, 14.484], [1.599, 10.44, 20.211], [3.299, 9.262, 21.842], [10.299, 2.764, 23.427], [10.177, 4.837, 16.116], [1.548, 5.428, 22.327], [1.548, 6.868, 23.851], [6.542, 2.614, 13.867], [0.299, 5.52, 18.004], [4.558, 9.853, 13.534], [8.925, 8.094, 16.624], [5.209, 7.696, 16.464], [5.334, 2.642, 12.113], [7.051, 5.533, 18.013], [1.665, 4.4, 15.462], [0.258, 1.615, 14.244], [5.212, 8.86, 18.231], [5.532, 5.624, 15.916], [3.964, 0.891, 14.499], [2.238, 2.498, 14.343], [3.135, 6.779, 16.699], [10.432, 10.361, 14.309], [1.314, 8.036, 19.365], [9.25, 9.571, 15.604], [5.036, 0.616, 17.132], [3.701, 7.172, 19.46], [9.192, 8.388, 18.313], [7.729, 8.256, 13.277], [7.708, 9.557, 14.464], [8.601, 2.498, 14.293]]}, "structure_after_r2SCAN": {"cell_angstrom": [10.5, 10.5, 29.0], "elements": "O O Si O O O O O O O Si O O O Si Si O O Si Si O O Si Si O O Si O Si Si O Si Si Si Si Si O Si Si O Si O Si O O O O O Si O O O O O O Si O O O O O O O Si O O Si O O O O O Hf O O Hf O O O O O Hf Hf Hf O Hf O O O O Hf O O O Hf O O Hf Hf O O O O O O O Hf O O O Hf Hf Hf O O O O O O O O Hf O O O Hf Hf Hf O Hf O Hf O O Hf O O O O Hf Hf Hf O O O Ge Ge Lu Lu O O O O O O Lu O Ge O O O O O O Ge Lu", "tags": "0101110100101101000010010111110001110000000001010000111101111101111110002112122122111122222122111122112112122111211221212211211212222112112212211111111111111111111111", "positions_angstrom": [[8.918, 8.432, 8.327], [3.139, 10.376, 12.409], [9.775, 1.052, 7.094], [8.0, 10.297, 10.012], [9.82, 8.449, 10.619], [5.708, 0.805, 11.123], [4.837, 8.443, 7.925], [-0.089, 9.234, 13.064], [6.283, 1.078, 8.541], [0.777, 1.049, 6.506], [6.557, 7.963, 12.081], [5.702, 6.305, 5.497], [1.059, 0.179, 10.831], [4.85, 6.678, 9.912], [7.134, 6.383, 6.369], [2.381, 9.729, 11.127], [3.78, 4.45, 5.242], [2.109, 9.531, 5.381], [1.842, 8.138, 6.223], [5.511, 2.351, 7.895], [7.038, 8.697, 15.864], [2.535, 3.349, 7.196], [4.111, 5.93, 5.893], [8.871, 3.364, 10.325], [6.579, 3.515, 7.673], [1.75, 8.269, 11.491], [0.524, 1.342, 9.857], [3.482, 5.631, 11.866], [0.177, 8.171, 11.933], [8.465, 8.763, 9.849], [4.159, 5.885, 7.516], [8.142, 3.76, 7.395], [2.794, 3.078, 8.765], [6.515, 5.36, 16.392], [2.51, 4.405, 11.419], [10.085, 5.131, 12.438], [8.94, 2.442, 6.794], [2.239, 0.499, 6.079], [9.228, 8.556, 6.737], [8.087, 7.658, 5.967], [5.133, 6.892, 8.36], [8.111, 5.044, 6.37], [3.501, 2.99, 5.931], [4.367, 2.756, 8.964], [4.866, 2.257, 6.421], [10.257, 2.549, 10.62], [2.849, 6.98, 5.574], [5.517, 4.273, 10.915], [3.508, 9.333, 8.255], [3.264, 0.193, 7.361], [6.653, 6.576, 7.911], [2.259, 8.384, 7.792], [7.246, 7.97, 10.589], [1.052, 4.569, 12.085], [3.02, 3.056, 12.176], [5.641, 11.026, 18.381], [0.204, 7.961, 6.279], [2.429, 4.284, 9.799], [7.648, 2.332, 10.573], [6.02, 6.449, 12.277], [5.235, 8.863, 12.31], [6.131, 3.941, 17.144], [8.663, 4.085, 8.906], [6.885, 0.937, 10.071], [3.344, 9.661, 9.822], [8.93, 4.53, 11.452], [5.009, 5.737, 11.227], [1.876, 1.847, 9.171], [9.644, 4.503, 13.857], [9.102, 10.183, 6.484], [2.8, 1.732, 5.149], [9.939, 0.973, 8.713], [10.104, 8.636, 23.018], [4.728, 11.176, 19.761], [9.804, 3.73, 17.127], [6.604, 3.388, 23.02], [1.452, 5.846, 19.792], [1.357, 4.682, 23.392], [3.104, 1.913, 21.631], [4.848, 5.312, 19.77], [10.102, 9.888, 21.434], [3.104, 3.387, 23.018], [3.219, 5.456, 15.679], [3.361, 9.545, 19.361], [10.069, 1.0, 18.127], [10.052, 4.746, 19.128], [8.354, 2.243, 23.445], [3.104, 7.164, 21.633], [6.605, 7.163, 21.632], [8.352, 9.932, 23.392], [8.354, 6.051, 21.92], [1.039, 3.396, 19.288], [10.105, 7.166, 21.629], [1.353, 2.241, 23.443], [2.866, 10.638, 15.782], [7.655, 2.092, 15.796], [8.561, 0.555, 13.364], [1.668, 1.838, 18.179], [3.104, 8.637, 23.02], [4.854, 2.241, 23.444], [9.638, 7.29, 15.616], [10.226, 6.713, 12.472], [10.103, 1.914, 21.632], [8.221, 3.5, 19.112], [7.178, 0.961, 18.567], [4.854, 7.491, 23.444], [1.868, 7.012, 18.049], [6.603, 9.887, 21.436], [10.103, 4.638, 21.438], [8.4, 5.922, 19.811], [8.493, 2.176, 17.599], [10.302, 9.834, 19.298], [6.605, 8.636, 23.019], [1.199, 10.087, 15.087], [3.397, 2.618, 18.688], [4.85, 4.682, 23.393], [8.35, 4.683, 23.394], [7.885, 5.15, 15.61], [6.604, 1.914, 21.632], [3.981, 3.694, 15.135], [8.356, 7.491, 23.445], [4.854, 0.801, 21.919], [4.151, 9.199, 14.994], [1.989, 1.968, 16.202], [3.104, 4.637, 21.434], [5.498, 2.356, 15.41], [6.743, 4.944, 19.206], [1.353, 0.801, 21.917], [2.868, 5.177, 17.583], [4.854, 6.051, 21.92], [4.853, 9.931, 23.393], [8.352, 0.802, 21.919], [6.604, 4.636, 21.436], [2.632, 10.414, 17.73], [3.046, 4.351, 19.402], [1.352, 9.932, 23.39], [6.079, 10.784, 14.171], [1.441, 11.052, 19.844], [3.104, 9.886, 21.435], [10.104, 3.387, 23.02], [9.925, 5.322, 15.793], [1.353, 6.052, 21.92], [1.353, 7.491, 23.444], [6.334, 2.977, 13.666], [0.063, 6.063, 17.668], [4.564, 10.028, 13.45], [8.725, 8.493, 16.428], [5.036, 7.991, 16.716], [5.123, 2.591, 11.995], [6.646, 6.379, 17.691], [1.414, 4.84, 15.075], [0.127, 1.833, 13.975], [5.285, 9.45, 18.234], [5.249, 6.056, 15.617], [3.894, 1.284, 14.34], [2.02, 2.865, 14.212], [2.764, 7.356, 16.253], [10.291, 10.593, 14.125], [1.288, 8.616, 19.138], [9.049, 9.99, 15.438], [5.052, 1.146, 16.977], [3.666, 7.696, 18.72], [9.11, 8.818, 18.086], [7.64, 8.422, 13.199], [7.56, 9.822, 14.265], [8.42, 2.658, 13.884]]}, "run_times": ["melt and quench of 2 cells with the learned potential PET-MAD, 64 runs (166 atoms): 2,081 to 5,269 s each on 4 vCPUs (AMD EPYC, Intel Xeon).", "r²SCAN relaxation, 128 runs (166 atoms): 111 to 739 s each on 16 vCPUs (AMD EPYC, Intel Xeon).", "HSE06 single point, 4 runs (166 atoms): 415 to 2,049 s each on 16 vCPUs (AMD EPYC, Intel Xeon)."]}